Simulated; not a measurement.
{"material": "amorphous GaNdO₃ on Si", "family": "amorphous insulators on silicon, germanium and other cubic channels", "design": {"channel": "Si", "host": "Nd", "guest": "Ga", "share": 0.5, "nitrogen": 0}, "what": "one periodic stack of amorphous GaNdO₃ and Si(001), with two interfaces", "formula": "Ga23Nd23O85Si88", "method": "A stack is periodic, with two abrupt interfaces on Si(001), and has no native oxide, interlayer, hydrogen or fixed charge. The insulator has just enough extra anions to take the electrons of the faces' cut bonds. The insulator was melted and quenched between the faces by the learned potential PET-MAD, with every mass set to 25 u, under restraints that keep the channel whole, its back bonds free of anions, the anions apart and the film unpolarised. Then r²SCAN relaxed it for up to about eight steps at one k-point, with the channel's inner planes held, and lined up the two sides by the potentials at their atoms. The insulator's edges are medians over 6 cells of the glass alone, which PET-MAD quenched and r²SCAN relaxed. They are from PBE0 with 1/ε∞ of exact exchange, in one snapshot of PET-MAD's zero-point and 300 K vibrations. The channel's edges are HSE06's at r²SCAN's lattice, with the valence edge raised as spin–orbit coupling raises r²SCAN's. The code is our DFT code, but for the channel's lattice and spin–orbit shift and the glass's ε∞, which are VASP's.", "check_against_measurements": {"summary": "This method failed its check, against internal photoemission from one group on 12 channels and photoemission from seven groups on silicon. Between channels, a change in the insulator's conduction edge over the channel's valence edge was 0.68 eV off (root mean square), where 0.5 was allowed and predicting no change gives 0.70. A change of insulator was 0.69 eV off for electrons, against 0.64, and 0.87 for holes, against 0.92. Without silica, both were about twice as far off as predicting no change. Against internal photoemission, the conduction edges of insulators other than silica lay 0.5 eV too low on silicon, on average, and 0.5 eV too high on germanium. Barriers for holes were 0.7 eV too high on average, and Al₂O₃'s and HfO₂'s on silicon 0.9 to 2.3 eV too high. Nine of the alloy channels weren't compared, SiGe among them. The channel's gap, which the barrier for electrons subtracts, is unchecked, as are the density, the permittivity and the bonds.", "properties": {}}, "known_limit": "Where our DFT code holds a lanthanide's 4f shell in the core, it uses pslibrary's PAW files with an added f projector. That projector was set by agreement with VASP, so a repeat in VASP isn't wholly independent.", "caveats": ["The potential feels no long-range field, and it sets where the ions near the interface end up, and so the interface's dipole. Melting eight pairs again in r²SCAN moved their mean barriers by up to 0.7 eV, and the standard errors leave that out.", "A stack has a gap if r²SCAN gives it over 0.3 eV at its one k-point. The others are averaged in, and the mean is unsound if they are the majority.", "The learned potential treated Nd as La. DFT has Nd with its 4f shell in the core, so the edges leave out any 4f levels.", "By our own rule, a cell is partly crystallised if its cations' strongest Bragg peak is over half a perfect crystal's. Glassy ones have 0.15 to 0.4 of it, and some lie between.", "The hybrid's gaps of these glasses can miss those of real films by about 2 eV either way. Silica's is 9.9 eV against a measured 8.9 (Afanas'ev and Stesmans, 2000)."], "this_stack": {"electron_barrier_ev": 1.457, "hole_barrier_ev": 2.588, "r2scan_gap_at_one_k_point_ev": 0.055}, "mean_of_all_stacks": {"electron_barrier_ev": 1.195, "hole_barrier_ev": 2.85, "percent_with_a_gap": 80.0}, "partly_crystallised": false, "strongest_bragg_peak_of_the_cations": 0.197, "mean_atom_of_the_channel_faces": {"bonds_to_insulator_anions": 2.062, "bonds_to_insulator_cations": 0.0, "bonds_along_the_face": 0.0, "share_with_under_four_bonds": 0.0}, "largest_force_left_ev_angstrom": 0.469, "quench_ps": 13.8, "structure_from_learned_potential": {"lattice_angstrom": [[10.88, 0.0, 0.0], [0.0, 10.88, 0.0], [0.0, 0.0, 31.647]], "sites_fractional": [["Si", 0.0042, 0.0201, 0.4281], ["Si", 0.2176, 0.2264, 0.4345], ["Si", 0.9752, 0.4872, 0.4244], ["Si", 0.2759, 0.775, 0.4311], ["Si", 0.4931, 0.9767, 0.4279], ["Si", 0.7758, 0.2722, 0.4262], ["Si", 0.5235, 0.5246, 0.4312], ["Si", 0.7456, 0.7223, 0.4281], ["Si", 0.126, 0.3731, 0.3877], ["Si", 0.3748, 0.127, 0.3915], ["Si", 0.1211, 0.8726, 0.3893], ["Si", 0.3775, 0.6274, 0.3883], ["Si", 0.6221, 0.3756, 0.3881], ["Si", 0.8766, 0.1305, 0.3826], ["Si", 0.6332, 0.8692, 0.3864], ["Si", 0.872, 0.6212, 0.3803], ["Si", 0.0045, 0.2537, 0.342], ["Si", 0.2497, 0.0014, 0.346], ["Si", 0.0023, 0.7511, 0.3433], ["Si", 0.2515, 0.5006, 0.3455], ["Si", 0.497, 0.2486, 0.3458], ["Si", 0.7502, 0.9997, 0.3434], ["Si", 0.502, 0.7496, 0.3436], ["Si", 0.7439, 0.4947, 0.3418], ["Si", 0.125, 0.125, 0.3008], ["Si", 0.375, 0.375, 0.3008], ["Si", 0.125, 0.625, 0.3008], ["Si", 0.375, 0.875, 0.3008], ["Si", 0.625, 0.125, 0.3008], ["Si", 0.875, 0.375, 0.3008], ["Si", 0.625, 0.625, 0.3008], ["Si", 0.875, 0.875, 0.3008], ["Si", 0.0, 0.0, 0.2578], ["Si", 0.25, 0.25, 0.2578], ["Si", 0.0, 0.5, 0.2578], ["Si", 0.25, 0.75, 0.2578], ["Si", 0.5, 0.0, 0.2578], ["Si", 0.75, 0.25, 0.2578], ["Si", 0.5, 0.5, 0.2578], ["Si", 0.75, 0.75, 0.2578], ["Si", 0.125, 0.375, 0.2149], ["Si", 0.375, 0.125, 0.2149], ["Si", 0.125, 0.875, 0.2149], ["Si", 0.375, 0.625, 0.2149], ["Si", 0.625, 0.375, 0.2149], ["Si", 0.875, 0.125, 0.2149], ["Si", 0.625, 0.875, 0.2149], ["Si", 0.875, 0.625, 0.2149], ["Si", 0.0, 0.25, 0.1719], ["Si", 0.25, 0.0, 0.1719], ["Si", 0.0, 0.75, 0.1719], ["Si", 0.25, 0.5, 0.1719], ["Si", 0.5, 0.25, 0.1719], ["Si", 0.75, 0.0, 0.1719], ["Si", 0.5, 0.75, 0.1719], ["Si", 0.75, 0.5, 0.1719], ["Si", 0.125, 0.125, 0.1289], ["Si", 0.375, 0.375, 0.1289], ["Si", 0.125, 0.625, 0.1289], ["Si", 0.375, 0.875, 0.1289], ["Si", 0.625, 0.125, 0.1289], ["Si", 0.875, 0.375, 0.1289], ["Si", 0.625, 0.625, 0.1289], ["Si", 0.875, 0.875, 0.1289], ["Si", 0.0003, 0.0015, 0.0836], ["Si", 0.2494, 0.2484, 0.0852], ["Si", 0.0025, 0.4979, 0.084], ["Si", 0.2512, 0.7508, 0.0857], ["Si", 0.5039, 0.0004, 0.0854], ["Si", 0.7544, 0.2447, 0.0858], ["Si", 0.5024, 0.5014, 0.0854], ["Si", 0.7534, 0.7457, 0.0851], ["Si", 0.1289, 0.3717, 0.0404], ["Si", 0.3815, 0.13, 0.0425], ["Si", 0.1309, 0.8785, 0.0412], ["Si", 0.3745, 0.6244, 0.0424], ["Si", 0.6283, 0.3695, 0.0445], ["Si", 0.8793, 0.1278, 0.039], ["Si", 0.6324, 0.874, 0.0432], ["Si", 0.8792, 0.6253, 0.0394], ["Si", 0.9907, 0.2693, 0.9936], ["Si", 0.2813, 0.9844, 0.0009], ["Si", 0.0432, 0.7275, 0.9968], ["Si", 0.2474, 0.5044, 0.9975], ["Si", 0.473, 0.2865, 0.0007], ["Si", 0.7498, 0.0027, 0.9975], ["Si", 0.4855, 0.7668, 0.0015], ["Si", 0.772, 0.4643, 0.0008], ["O", 0.2451, 0.5064, 0.9445], ["O", 0.8769, 0.7324, 0.5574], ["Ga", 0.2105, 0.9102, 0.6274], ["Nd", 0.9925, 0.0643, 0.7805], ["O", 0.4252, 0.9368, 0.7619], ["O", 0.7096, 0.365, 0.7179], ["Ga", 0.7962, 0.8038, 0.7562], ["O", 0.5058, 0.4264, 0.6421], ["O", 0.0247, 0.7673, 0.9471], ["O", 0.3945, 0.1722, 0.8118], ["O", 0.6373, 0.0711, 0.9732], ["O", 0.9342, 0.9845, 0.4722], ["Ga", 0.2273, 0.5699, 0.682], ["Nd", 0.393, 0.7947, 0.5377], ["O", 0.1696, 0.5355, 0.6296], ["O", 0.8861, 0.3719, 0.8533], ["O", 0.3797, 0.4023, 0.9944], ["O", 0.0191, 0.5542, 0.4672], ["Nd", 0.0293, 0.7478, 0.5055], ["O", 0.8841, 0.375, 0.9845], ["Nd", 0.444, 0.9299, 0.9103], ["Nd", 0.6236, 0.6828, 0.8342], ["O", 0.6747, 0.9004, 0.731], ["O", 0.2077, 0.8484, 0.5742], ["Nd", 0.7902, 0.4283, 0.7826], ["O", 0.9792, 0.4089, 0.7545], ["Ga", 0.5017, 0.5981, 0.6275], ["O", 0.7191, 0.0521, 0.5399], ["O", 0.1167, 0.6692, 0.711], ["O", 0.7469, 0.2771, 0.9104], ["Nd", 0.3245, 0.0905, 0.7256], ["O", 0.2868, 0.0629, 0.6238], ["Ga", 0.079, 0.3264, 0.7153], ["Nd", 0.093, 0.0355, 0.9058], ["O", 0.2351, 0.7404, 0.4784], ["O", 0.1187, 0.1127, 0.4375], ["O", 0.7383, 0.2847, 0.6332], ["O", 0.9936, 0.8509, 0.8664], ["O", 0.8233, 0.739, 0.4706], ["Nd", 0.7055, 0.8683, 0.5834], ["O", 0.5087, 0.271, 0.9503], ["O", 0.2529, 0.0362, 0.9544], ["Nd", 0.4912, 0.8213, 0.6988], ["O", 0.9032, 0.5799, 0.9098], ["O", 0.2633, 0.9333, 0.875], ["O", 0.1243, 0.5877, 0.548], ["O", 0.829, 0.541, 0.6593], ["Ga", 0.8173, 0.3835, 0.6741], ["Nd", 0.4904, 0.4539, 0.7153], ["O", 0.6573, 0.5139, 0.8719], ["O", 0.4216, 0.6141, 0.8607], ["O", 0.4763, 0.49, 0.4776], ["O", 0.1305, 0.6109, 0.0001], ["O", 0.7336, 0.1996, 0.4676], ["O", 0.8141, 0.6497, 0.7815], ["O", 0.0554, 0.8815, 0.6543], ["O", 0.9709, 0.3119, 0.67], ["O", 0.7058, 0.505, 0.9562], ["Ga", 0.4686, 0.3864, 0.5228], ["O", 0.1135, 0.6067, 0.8566], ["O", 0.1591, 0.921, 0.7608], ["O", 0.0456, 0.235, 0.9473], ["O", 0.3095, 0.6362, 0.7784], ["Nd", 0.7682, 0.7269, 0.951], ["O", 0.8761, 0.38, 0.4415], ["O", 0.5681, 0.0026, 0.4698], ["O", 0.2756, 0.8788, 0.6823], ["O", 0.1287, 0.1845, 0.8526], ["Nd", 0.2973, 0.8325, 0.8123], ["Nd", 0.0578, 0.3852, 0.5214], ["Nd", 0.6908, 0.133, 0.6998], ["O", 0.7762, 0.8948, 0.8069], ["O", 0.8939, 0.4686, 0.5634], ["Ga", 0.6967, 0.6447, 0.6637], ["O", 0.6076, 0.7307, 0.5422], ["Nd", 0.5932, 0.0143, 0.8028], ["O", 0.3286, 0.3512, 0.883], ["O", 0.4954, 0.05, 0.6812], ["O", 0.4463, 0.9952, 0.5495], ["O", 0.5378, 0.7271, 0.9546], ["O", 0.3937, 0.6284, 0.5845], ["O", 0.5202, 0.8769, 0.622], ["O", 0.2298, 0.4083, 0.8114], ["O", 0.8331, 0.9273, 0.9644], ["O", 0.2201, 0.4263, 0.7136], ["O", 0.4691, 0.2246, 0.5089], ["Ga", 0.3596, 0.52, 0.8182], ["O", 0.622, 0.6326, 0.7169], ["Ga", 0.0195, 0.6982, 0.8919], ["Nd", 0.2938, 0.1762, 0.5574], ["O", 0.2272, 0.2779, 0.4814], ["Ga", 0.7883, 0.4514, 0.9006], ["Ga", 0.4591, 0.0363, 0.6233], ["O", 0.3229, 0.3974, 0.5531], ["Ga", 0.5917, 0.3254, 0.6063], ["O", 0.3846, 0.8763, 0.44], ["Ga", 0.7972, 0.2236, 0.8578], ["Ga", 0.2734, 0.2564, 0.8383], ["Ga", 0.8346, 0.1031, 0.5008], ["Ga", 0.8355, 0.9079, 0.8612], ["O", 0.1158, 0.2675, 0.5802], ["O", 0.801, 0.7754, 0.6469], ["O", 0.5804, 0.0742, 0.8827], ["O", 0.8254, 0.0352, 0.6449], ["Nd", 0.457, 0.483, 0.9201], ["O", 0.505, 0.4501, 0.7941], ["O", 0.3849, 0.8758, 0.988], ["Nd", 0.1012, 0.5666, 0.7791], ["O", 0.3884, 0.6209, 0.6772], ["O", 0.638, 0.6207, 0.442], ["Nd", 0.9734, 0.6164, 0.6101], ["Nd", 0.7354, 0.5769, 0.5248], ["Ga", 0.5608, 0.0891, 0.5198], ["Ga", 0.1234, 0.8388, 0.7104], ["O", 0.8781, 0.0759, 0.8586], ["O", 0.6047, 0.4164, 0.5565], ["Ga", 0.5167, 0.2816, 0.7964], ["O", 0.5064, 0.1831, 0.5976], ["O", 0.8249, 0.1339, 0.7542], ["Nd", 0.1151, 0.408, 0.8953], ["O", 0.1247, 0.1759, 0.7353], ["O", 0.4995, 0.8594, 0.8407], ["O", 0.9376, 0.2005, 0.5293], ["O", 0.9331, 0.8711, 0.7269], ["O", 0.6727, 0.2446, 0.8166], ["Ga", 0.8911, 0.9014, 0.6702], ["Nd", 0.9303, 0.2025, 0.6029], ["Ga", 0.625, 0.1708, 0.927], ["O", 0.7258, 0.8046, 0.8865], ["O", 0.5068, 0.2302, 0.7404], ["Ga", 0.2568, 0.5328, 0.58]]}, "structure_after_r2scan": {"lattice_angstrom": [[10.88, 0.0, 0.0], [0.0, 10.88, 0.0], [0.0, 0.0, 31.647]], "sites_fractional": [["Si", 0.9966, 0.0222, 0.4313], ["Si", 0.2072, 0.2298, 0.4382], ["Si", 0.9749, 0.492, 0.4267], ["Si", 0.2708, 0.7788, 0.434], ["Si", 0.4868, 0.9797, 0.4284], ["Si", 0.7749, 0.2771, 0.4279], ["Si", 0.5214, 0.5286, 0.433], ["Si", 0.7448, 0.7234, 0.4303], ["Si", 0.1237, 0.3761, 0.3885], ["Si", 0.3674, 0.1313, 0.3924], ["Si", 0.1162, 0.8751, 0.391], ["Si", 0.3738, 0.6303, 0.3901], ["Si", 0.6197, 0.3782, 0.3892], ["Si", 0.8728, 0.1321, 0.3839], ["Si", 0.6311, 0.8706, 0.3875], ["Si", 0.871, 0.6238, 0.3811], ["Si", 0.0035, 0.2529, 0.3434], ["Si", 0.247, 0.0016, 0.3471], ["Si", 0.0024, 0.7517, 0.3439], ["Si", 0.2518, 0.5012, 0.3461], ["Si", 0.496, 0.2488, 0.3466], ["Si", 0.7494, 0.9995, 0.3441], ["Si", 0.5011, 0.7492, 0.3449], ["Si", 0.7437, 0.4952, 0.343], ["Si", 0.125, 0.125, 0.3008], ["Si", 0.375, 0.375, 0.3008], ["Si", 0.125, 0.625, 0.3008], ["Si", 0.375, 0.875, 0.3008], ["Si", 0.625, 0.125, 0.3008], ["Si", 0.875, 0.375, 0.3008], ["Si", 0.625, 0.625, 0.3008], ["Si", 0.875, 0.875, 0.3008], ["Si", 0.0, 0.0, 0.2578], ["Si", 0.25, 0.25, 0.2578], ["Si", 0.0, 0.5, 0.2578], ["Si", 0.25, 0.75, 0.2578], ["Si", 0.5, 0.0, 0.2578], ["Si", 0.75, 0.25, 0.2578], ["Si", 0.5, 0.5, 0.2578], ["Si", 0.75, 0.75, 0.2578], ["Si", 0.125, 0.375, 0.2149], ["Si", 0.375, 0.125, 0.2149], ["Si", 0.125, 0.875, 0.2149], ["Si", 0.375, 0.625, 0.2149], ["Si", 0.625, 0.375, 0.2149], ["Si", 0.875, 0.125, 0.2149], ["Si", 0.625, 0.875, 0.2149], ["Si", 0.875, 0.625, 0.2149], ["Si", 0.0, 0.25, 0.1719], ["Si", 0.25, 0.0, 0.1719], ["Si", 0.0, 0.75, 0.1719], ["Si", 0.25, 0.5, 0.1719], ["Si", 0.5, 0.25, 0.1719], ["Si", 0.75, 0.0, 0.1719], ["Si", 0.5, 0.75, 0.1719], ["Si", 0.75, 0.5, 0.1719], ["Si", 0.125, 0.125, 0.1289], ["Si", 0.375, 0.375, 0.1289], ["Si", 0.125, 0.625, 0.1289], ["Si", 0.375, 0.875, 0.1289], ["Si", 0.625, 0.125, 0.1289], ["Si", 0.875, 0.375, 0.1289], ["Si", 0.625, 0.625, 0.1289], ["Si", 0.875, 0.875, 0.1289], ["Si", 0.0006, 0.9996, 0.084], ["Si", 0.2484, 0.2475, 0.0853], ["Si", 0.0014, 0.4976, 0.0845], ["Si", 0.2502, 0.7501, 0.086], ["Si", 0.5001, 0.0012, 0.0859], ["Si", 0.7554, 0.2425, 0.0865], ["Si", 0.5009, 0.5012, 0.086], ["Si", 0.7526, 0.7463, 0.0856], ["Si", 0.1232, 0.3677, 0.0412], ["Si", 0.3748, 0.125, 0.0417], ["Si", 0.1269, 0.8731, 0.0414], ["Si", 0.3701, 0.6209, 0.0428], ["Si", 0.624, 0.3647, 0.0467], ["Si", 0.8755, 0.1217, 0.0398], ["Si", 0.6252, 0.8718, 0.0452], ["Si", 0.8762, 0.6241, 0.0401], ["Si", 0.9815, 0.2651, 0.9953], ["Si", 0.276, 0.9758, 0.0], ["Si", 0.0372, 0.7213, 0.9972], ["Si", 0.2415, 0.496, 0.9971], ["Si", 0.4685, 0.2844, 0.0024], ["Si", 0.7407, 0.9974, 0.0], ["Si", 0.4824, 0.7637, 0.003], ["Si", 0.7661, 0.463, 0.0041], ["O", 0.2374, 0.48, 0.9448], ["O", 0.8577, 0.7382, 0.5588], ["Ga", 0.1823, 0.9097, 0.6234], ["Nd", 0.9459, 0.0388, 0.7709], ["O", 0.3897, 0.9593, 0.7605], ["O", 0.6924, 0.4038, 0.7223], ["Ga", 0.7384, 0.7974, 0.7506], ["O", 0.4844, 0.4385, 0.6492], ["O", 0.0116, 0.7621, 0.9482], ["O", 0.3887, 0.1794, 0.8104], ["O", 0.6349, 0.0773, 0.9768], ["O", 0.9251, 0.9917, 0.4754], ["Ga", 0.2157, 0.566, 0.6855], ["Nd", 0.3705, 0.8056, 0.5404], ["O", 0.1507, 0.5496, 0.6333], ["O", 0.8797, 0.3656, 0.8588], ["O", 0.3814, 0.4065, 0.9994], ["O", 0.0203, 0.5573, 0.4693], ["Nd", 0.0231, 0.7487, 0.5109], ["O", 0.8762, 0.3728, 0.9871], ["Nd", 0.4218, 0.8982, 0.9052], ["Nd", 0.6031, 0.6791, 0.8365], ["O", 0.6333, 0.9444, 0.7341], ["O", 0.1693, 0.8434, 0.5704], ["Nd", 0.7823, 0.4295, 0.7873], ["O", 0.9682, 0.4156, 0.7602], ["Ga", 0.4744, 0.6074, 0.6327], ["O", 0.696, 0.0603, 0.541], ["O", 0.1121, 0.6665, 0.717], ["O", 0.7282, 0.2659, 0.9113], ["Nd", 0.3142, 0.1366, 0.7334], ["O", 0.2567, 0.062, 0.6168], ["Ga", 0.0542, 0.3274, 0.7193], ["Nd", 0.0855, 0.0319, 0.9039], ["O", 0.2285, 0.7488, 0.4817], ["O", 0.1145, 0.1113, 0.4395], ["O", 0.7131, 0.298, 0.6387], ["O", 0.9765, 0.8466, 0.8689], ["O", 0.8204, 0.7394, 0.4732], ["Nd", 0.6861, 0.8823, 0.5817], ["O", 0.4966, 0.272, 0.9517], ["O", 0.2376, 0.0182, 0.9534], ["Nd", 0.465, 0.8567, 0.6969], ["O", 0.899, 0.5673, 0.9141], ["O", 0.2428, 0.9285, 0.8708], ["O", 0.1007, 0.5871, 0.5515], ["O", 0.803, 0.5609, 0.6583], ["Ga", 0.7952, 0.4061, 0.6772], ["Nd", 0.4918, 0.483, 0.7232], ["O", 0.6493, 0.5208, 0.8798], ["O", 0.4119, 0.6309, 0.8735], ["O", 0.4732, 0.4983, 0.4796], ["O", 0.1314, 0.609, 0.9983], ["O", 0.7298, 0.2095, 0.4696], ["O", 0.7581, 0.6458, 0.7859], ["O", 0.0336, 0.8718, 0.6552], ["O", 0.9499, 0.338, 0.6726], ["O", 0.6957, 0.5026, 0.9604], ["Ga", 0.4587, 0.3985, 0.5259], ["O", 0.0947, 0.5989, 0.8572], ["O", 0.1233, 0.9064, 0.7596], ["O", 0.0301, 0.2298, 0.9486], ["O", 0.3132, 0.6335, 0.7892], ["Nd", 0.7593, 0.7198, 0.9469], ["O", 0.8775, 0.3827, 0.4431], ["O", 0.5628, 0.0192, 0.4686], ["O", 0.2583, 0.8723, 0.6756], ["O", 0.1501, 0.2067, 0.8708], ["Nd", 0.2782, 0.8388, 0.8068], ["Nd", 0.0294, 0.3903, 0.5244], ["Nd", 0.6665, 0.1481, 0.6987], ["O", 0.7581, 0.903, 0.8031], ["O", 0.8698, 0.4729, 0.5659], ["Ga", 0.6742, 0.6711, 0.6598], ["O", 0.5824, 0.7443, 0.5433], ["Nd", 0.567, 0.0178, 0.8021], ["O", 0.3834, 0.3759, 0.8724], ["O", 0.4544, 0.0797, 0.6824], ["O", 0.4175, 0.0076, 0.5467], ["O", 0.5357, 0.7165, 0.9571], ["O", 0.3669, 0.6476, 0.5904], ["O", 0.5121, 0.9078, 0.6242], ["O", 0.2174, 0.4071, 0.819], ["O", 0.8183, 0.9114, 0.9686], ["O", 0.2037, 0.424, 0.719], ["O", 0.4543, 0.2388, 0.5098], ["Ga", 0.3561, 0.5181, 0.8327], ["O", 0.6238, 0.699, 0.7166], ["Ga", 0.0063, 0.6933, 0.8927], ["Nd", 0.2758, 0.198, 0.558], ["O", 0.2039, 0.2815, 0.4855], ["Ga", 0.7779, 0.4419, 0.9044], ["Ga", 0.4287, 0.0567, 0.6242], ["O", 0.3131, 0.4125, 0.5557], ["Ga", 0.5666, 0.3416, 0.6109], ["O", 0.3816, 0.8788, 0.4425], ["Ga", 0.7895, 0.2175, 0.8596], ["Ga", 0.284, 0.2641, 0.8445], ["Ga", 0.8203, 0.108, 0.5043], ["Ga", 0.8218, 0.9028, 0.8568], ["O", 0.0989, 0.2903, 0.5829], ["O", 0.7796, 0.795, 0.6414], ["O", 0.5467, 0.0575, 0.8874], ["O", 0.8179, 0.0572, 0.6467], ["Nd", 0.4677, 0.4908, 0.926], ["O", 0.5069, 0.4682, 0.7997], ["O", 0.3839, 0.8717, 0.9872], ["Nd", 0.1108, 0.5561, 0.7822], ["O", 0.376, 0.6313, 0.685], ["O", 0.6382, 0.6214, 0.4441], ["Nd", 0.9529, 0.6223, 0.611], ["Nd", 0.7168, 0.5934, 0.5283], ["Ga", 0.5387, 0.0981, 0.5194], ["Ga", 0.1195, 0.8323, 0.7075], ["O", 0.8745, 0.0719, 0.8552], ["O", 0.5881, 0.4354, 0.5617], ["Ga", 0.5118, 0.2987, 0.8009], ["O", 0.4738, 0.2042, 0.599], ["O", 0.8055, 0.164, 0.7489], ["Nd", 0.0905, 0.4039, 0.8954], ["O", 0.0984, 0.1728, 0.7367], ["O", 0.4805, 0.8563, 0.8351], ["O", 0.9198, 0.2024, 0.5351], ["O", 0.8792, 0.8721, 0.7253], ["O", 0.6625, 0.2416, 0.8197], ["Ga", 0.8717, 0.9123, 0.6686], ["Nd", 0.9092, 0.2278, 0.6073], ["Ga", 0.6028, 0.1607, 0.9279], ["O", 0.7118, 0.8051, 0.8849], ["O", 0.4939, 0.2632, 0.7428], ["Ga", 0.2364, 0.5405, 0.5832]]}, "definitions": "The barrier for holes is the channel's valence edge less the insulator's, and that for electrons is the insulator's conduction edge less the channel's. By our own rule, the glass's valence edge passes over one filled level for every 20 anions, which in oxides usually puts it 0.2 to 0.7 eV under the highest, and with nitrogen can put it further. Its conduction edge passes over up to as many empty levels that are spread over fewer than ten atoms.", "run_times": ["r²SCAN and HSE06 on the channel's crystal in our DFT code (8 atoms): 26 s on 16 vCPUs (Intel Xeon).", "melt, quench and vibrations of the glass with PET-MAD, 6 runs (105 atoms): 993 to 2,172 s each on 4 vCPUs (AMD EPYC, Intel Xeon).", "r²SCAN relaxation of the glass in our DFT code, 6 runs (105 atoms): 308 to 794 s each on 16 vCPUs (AMD EPYC, Intel Xeon).", "levels of the glass in our DFT code, once with HSE06 and twice with dielectric-dependent PBE0, 6 runs (105 atoms): 303 to 572 s each on 16 vCPUs (AMD EPYC, Intel Xeon).", "melt and quench of the insulator on the channel with PET-MAD, 10 runs (219 atoms): 493 to 1,803 s each on 16 vCPUs (AMD EPYC, Intel Xeon).", "r²SCAN relaxation of the stack in our DFT code, 10 runs (219 atoms): 179 to 443 s each on 16 vCPUs (Intel Xeon)."]}